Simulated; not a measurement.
{"formula": "La2NiScSe5", "space_group": "Cmc2_1", "property": "magnetic ground state among collinear orders", "method": {"name": "r²SCAN", "program": "dft", "known_error": "On metals of V to Ni other than oxides and halides in our tests, it told rightly whether a magnet has a net moment or is an antiferromagnet in 82 of 96, made strong magnets' net moments 14% too large on average, and gave moments to 13 of 22 that have no magnetic order. Its competing phases and elements may have used any of our builds. Put on one zero, their energies agreed within 0.13 meV per atom in nine of ten, but about one magnetic run in fifty ended in another state."}, "notes": ["The moments are spins alone, and a site's is that within a sphere whose radius is about 0.4 of its atom's shortest bond.", "A label such as Se5 counts that element's sites, in the structure's order.", "Plain r²SCAN's moments in the antiferromagnetic metals that we tested were about right where the measured ones are large, but 1 to 2 μB too high where those are about 2 μB or less. Plain r²SCAN also gives moments, small or large, to many metals that have no magnetic order."], "caution": "Some of these results are doubtful; see the notes after them.", "structure": {"cell": {"a": 4.086, "b": 17.14, "c": 12.172}, "sites": [["La", "4a", 0, 0.1164, 0], ["La", "4a", 0, 0.1228, 0.3577], ["Ni", "4a", 0, 0.4358, 0.099], ["Sc", "4a", 0, 0.1792, 0.6775], ["Se", "4a", 0, 0.0238, 0.6823], ["Se", "4a", 0, 0.3044, 0.0256], ["Se", "4a", 0, 0.3066, 0.3323], ["Se", "4a", 0, 0.3404, 0.6774], ["Se", "4a", 0, 0.4978, 0.9246]], "relaxed_in": "r²SCAN", "starting_structure": "a calculated one from the Alexandria database"}, "values": {"magnetic_order": "antiferromagnetic", "kind_of_order_is_decided_in_this_method": true, "net_moment_μB_per_formula_unit": 0.0, "site_moments_μB": {"Ni": [0.79, -0.79], "Se5": [0.04, -0.04]}, "list_of_orders": [{"order": "the ground state's order (spins opposed in all of the Ni–Ni pairs at 4.09 Å, none at 6.49 Å and half at 8.81 Å)", "energy_meV_per_magnetic_atom": -17.1}, {"order": "spins opposed in all of the Ni–Ni pairs at 4.09 Å, half at 6.49 Å and half at 8.81 Å", "energy_meV_per_magnetic_atom": -15.7}, {"order": "spins opposed in all of the Ni–Ni pairs at 4.09 Å, all at 6.49 Å and half at 8.81 Å", "energy_meV_per_magnetic_atom": -14.3}, {"order": "spins opposed in none of the Ni–Ni pairs at 4.09 Å, all at 6.49 Å and all at 8.81 Å", "energy_meV_per_magnetic_atom": -7.0}, {"order": "parallel spins", "energy_meV_per_magnetic_atom": 0}]}, "ground_state": {"method": "r²SCAN", "program": "dft", "energy_above_hull_meV_per_atom": 46}, "notes_on_the_results": {"notes": ["By their coarse meshes of k-points, the list's energies can be several meV off.", "Spins are opposed in all of the Ni–Ni pairs at 4.09 Å. The spins form alternating (110) layers, 4.0 Å apart.", "This is the lowest state found from ten collinear starts. The list's distances and energies, per Ni, are from rougher runs with fewer k-points, on the structure relaxed from parallel spins. With the two compared states relaxed and with the full k-points, this state lies 18.2 meV per Ni below parallel spins. The list leaves out further states, from −6.7 up.", "The ground state's bands, in r²SCAN, touch or overlap only slightly, and that functional can close a real gap."]}}